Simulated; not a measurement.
{"material": "amorphous Si₉₁La₉ oxynitride with 6% N", "family": "silicate, aluminate and oxynitride glasses", "design": {"Al": 0, "Mg": 0, "Sr": 0, "La": 9, "Y": 0, "Sc": 0, "Ta": 0, "Ti": 0, "nitrogen": 6}, "nominal_atomic_percent": {"Si": 31.4, "La": 3.11, "O": 61.56, "N": 3.93}, "method": "A learned potential (a NEP fitted to r²SCAN) cooled 16 melts of about 400 atoms from 4128 K at 7 K/ps in LAMMPS. Anions were kept from pairing in the melts, and any percentage of N in the name is of the anions. The densities and neighbours are the potential's, at 300 K, over the 16 that stayed amorphous. The mean coordination counts the anions around a cation, which lie within 3.2 Å of La and 2.1 Å of Si, or 0.1 Å more for nitrogen. The neighbours are counted in the same way. The rest are means over small cells, which the potential quenched faster. r²SCAN in the DFT code relaxed the atoms without spin, in a cell whose volume the potential had set, and HSE06 was run on the result. A gap lies between a cell's highest filled and lowest empty levels at Γ, so tail and defect states count. The formation energy is from the elements' crystals and O₂ and N₂ molecules, with no correction. The quench is many orders of magnitude faster than any real melt's, and the glass has no hydrogen or pores, so a deposited film may be denser or lighter. This composition may crystallise, unmix or lose nitrogen when it is really melted.", "check_against_measurements": {"summary": "This method's density was compared with 56 measurements on bulk silicate, aluminate and oxynitride glasses, of which 23 were new after the potential's last refit. It was 4% low on average and 11% low at worst, in the only glass with Ta, and a change between two glasses was off by 3.7% (root mean square). Only one glass had Ti, and every one with nitrogen also had Mg, Sr, Sc, Y or La. The number density is the same quantity over the known mean mass, so it has the same errors. No deposited film was compared, and nor was any gap, formation energy or coordination number.", "properties": {"density": {"bar": "met", "least_change_taken_as_resolved": "8%"}, "number density": {"bar": "met", "least_change_taken_as_resolved": "8%"}}}, "density_g_per_cm3": {"mean": 2.619, "standard_error": 0.015}, "atoms_per_nm3": {"mean": 67.072, "standard_error": 0.353}, "mean_coordination": {"mean": 4.2, "standard_error": 0.009}, "formation_energy_ev_per_atom": {"mean": -2.834, "standard_error": 0.013}, "r2scan_gap_ev": {"mean": 3.85, "standard_error": 0.217}, "hse06_gap_ev": {"mean": 5.107, "standard_error": 0.15}, "each_glass_density_g_per_cm3": [2.589, 2.518, 2.575, 2.669, 2.629, 2.638, 2.515, 2.721, 2.647, 2.663, 2.617, 2.646, 2.546, 2.684, 2.644, 2.609], "neighbours": {"La": {"O": {"number": 5.753, "distance_angstrom": 2.57}, "N": {"number": 0.48, "distance_angstrom": 2.595}}, "Si": {"O": {"number": 3.669, "distance_angstrom": 1.628}, "N": {"number": 0.33, "distance_angstrom": 1.719}}}, "small_cells": {"asked": 6, "relaxed": 6, "with_hse06": 6, "whose_relaxation_ended_early": 0, "with_crystalline_order": 0}, "run_times": ["a learned potential's quench at 7 K/ps in LAMMPS, 4 melts to a run, 4 runs (400 atoms): 4,103 to 4,232 s each on 4 vCPUs (AMD EPYC).", "a learned potential's quench of 6 small cells in LAMMPS (81 atoms): 231 s on 4 vCPUs (AMD EPYC).", "r²SCAN relaxation, 6 runs (79 to 81 atoms): 38 to 100 s each on 16 vCPUs (Intel Xeon).", "r²SCAN single point, 6 runs (79 to 81 atoms): 9 to 22 s each on 16 vCPUs (AMD EPYC, Intel Xeon).", "HSE06 single point, 6 runs (79 to 81 atoms): 18 to 40 s each on 16 vCPUs (Intel Xeon)."]}